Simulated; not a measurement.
{"step": "a step that breaks O243–H245 and forms As101–H245 and Al242–O243, which the search gave in place of As• + H₂O → As–OH + H", "site": "a dangling bond on As, backed by two Ga", "place": "0.7 Å into the GaAs from interface 1, the upper As-terminated (001) face of GaAs under Al₂O₃", "stack": "Al₂O₃ on As-terminated GaAs(001)", "model": "The clean cell has 242 atoms and is 11.3 × 11.3 Å in the plane. It repeats 19 Å of GaAs and 12 Å of amorphous Al₂O₃, with no vacuum. The cell is a periodic stack of 19 Å of GaAs(001), at its own r²SCAN lattice in the plane, and 12 Å of amorphous Al₂O₃, of about 3.1 g/cm³. The channel's two faces have 12 As–Al and 4 As–H bonds, and 4 As–As between their own atoms. The film has just enough oxygen to close every shell. The learned potentials NEP89 and PET-MAD melted the film and cooled it over about 110 ps, with restraints that kept the faces' chosen bonds, the layers and a small dipole, and kept it from crystallising. It was chosen from several such quenches for a clean gap and a weak field in the channel, in r²SCAN. r²SCAN made and undid 24 defects in it, to let it settle, and relaxed its atoms and its period. A real interface has many local structures, and this is only one model. Its faces' As was allowed to bond to the film's metal but not to O, which sets a large dipole. Eight As atoms there are threefold. In HSE06 the film's bands, and probably its defects' levels with them, lie 1.0 eV lower against the channel than on a cation-terminated (001) face, and the barrier for electrons is 0.4 eV in place of 1.4. Measured barriers are nearer the latter.", "method": "Plane-wave PAW DFT in our DFT code, with waves that fade out about a cutoff of 510 eV and end at 561, the one k-point (¼, ¼, ¼) and 0.01 eV of Gaussian smearing. A model of springs sketched routes for this step, with its possible partners and the sides from which they meet. PET-MAD and another learned potential followed those, and proposed 6 routes. The meta-GGA r²SCAN took a single point at each one's top, and relaxed the ends of each, with all atoms free in a fixed lattice. It ran a climbing-image nudged elastic band of five inner images on 1 of them. The screened hybrid HSE06 then relaxed that route's ends and band again. The values in the double range-separated hybrid HISS and the long-range corrected hybrid LC-ωPBE are single points on HSE06's structures. The values in r²SCAN+rVV10 and the GGA RPBE are single points on r²SCAN's structures. The periodic images of each stage's fitted dipole are removed by this study's own model of layered dielectrics. Every functional's start, top and end were solved with a search for lower electronic states. This is one step at one site of one model, and another mechanism can be lower. The energies have no vibrations, tunnelling or temperature.", "known_errors": "Against 10 measured activation energies of H₂'s reaction with dangling bonds and of the H's loss, with zero-point terms, HSE06 was 0.35 eV off on average (16% of their size). That missed our marks, but beat predicting no change between like cases. The others' mean misses were: HISS 0.36 eV (17%), r²SCAN 0.39 eV (18%). At the Si and Ge of a channel, its barriers counted from H₂ in the gas were on average 0.33 eV too low (21%), and its energies to free an H atom 0.48 eV too high (18%). Some of the measured barriers count from H₂ dissolved in the oxide, which could move that first error by 0.1 eV (6%) either way. Those are all in Si, SiGe, SiC or SiO₂, and no other material's, passivant's or step's energy was checked. In 162 cases drawn at random, a wider search from another seed found a top over 0.1 eV lower in r²SCAN for 11, by up to 1.05 eV (65% of its barrier). In 124 cases, VASP's r²SCAN barrier on the same structures differed by 0.01 eV on average (0.9%). A site alone was relaxed once from the clean stack's structure, with no search for lower forms. ", "notes": ["The path was begun for the named step, so a more direct one between these ends can be much lower.", "In HSE06 and r²SCAN the step between the relaxed ends differs from its name, as As101–O243 is parted at both ends.", "In HSE06 and r²SCAN the H that is given off ends bonded to As101, and not as a free atom.", "In r²SCAN another route's start, with the reactants placed otherwise, lies 0.12 eV under this one's, so the barrier from there is that much higher.", "In r²SCAN another route's end, with the products placed otherwise, lies 0.47 eV under this one's, so the barrier from there is that much higher.", "In HSE06, HISS, LC-ωPBE, r²SCAN, r²SCAN+rVV10 and RPBE the end has spin or a change of bonds elsewhere in the stack. Its energy then depends on this thin cell, so no barrier or reaction energy uses it."], "conventions": "The reaction energy is the end's less the start's. Each is this route's own local minimum, with the reactants or the products side by side, and their lowest form can lie well under it. Atoms keep their numbers in the clean stack, but for added ones and the site's own H, which follow those, and z runs across the layers. Each near atom is given in one periodic image, so a bond may cross the cell's edge. An IAO charge is an atom's charge in our DFT code's intrinsic atomic orbitals.", "bonds_in_HSE06": {"broken": ["O243–H245"], "formed": ["As101–H245", "Al242–O243"]}, "barrier_eV": {"HSE06": 0.46, "HISS": 0.45, "LC-ωPBE": 0.35, "r²SCAN": 0.36, "r²SCAN+rVV10": 0.37, "RPBE": 0.38}, "eV over the neutral dangling bond alone and H₂O in the gas": {"start": {"HSE06": -0.58, "HISS": -0.74, "LC-ωPBE": -0.8, "r²SCAN": -0.81, "r²SCAN+rVV10": -1.01, "RPBE": 0.16}, "top": {"HSE06": -0.12, "HISS": -0.29, "LC-ωPBE": -0.44, "r²SCAN": -0.45, "r²SCAN+rVV10": -0.64, "RPBE": 0.54}}, "agreement_of_the_functionals": {"spread_of_the_barrier": "0.11 eV, or 24% of HSE06's barrier"}, "paths": {"HSE06": {"distance_along_it_angstrom": [0.0, 0.42, 0.88, 1.59, 2.2, 2.94, 3.52], "uncorrected_energy_eV": [0.0, 0.05, 0.46, 0.24, 0.08, -0.14, -0.16], "lengths_angstrom": {"As101–O243": [3.19, 3.12, 3.06, 3.3, 3.36, 3.37, 3.26], "As101–H245": [2.24, 2.13, 1.67, 1.52, 1.52, 1.53, 1.52], "Al242–O243": [3.09, 3.01, 2.92, 2.7, 2.29, 1.94, 1.92], "O243–H245": [1.0, 1.01, 1.43, 2.05, 2.33, 2.53, 2.53]}}, "r²SCAN": {"distance_along_it_angstrom": [0.0, 0.69, 1.28, 1.77, 2.2, 2.73, 3.25], "uncorrected_energy_eV": [0.0, 0.36, 0.19, 0.06, -0.1, -0.24, -0.26], "lengths_angstrom": {"As101–O243": [3.17, 3.05, 3.25, 3.3, 3.33, 3.34, 3.25], "As101–H245": [2.21, 1.68, 1.53, 1.52, 1.52, 1.52, 1.52], "Al242–O243": [3.08, 2.91, 2.74, 2.47, 2.14, 1.94, 1.92], "O243–H245": [1.01, 1.43, 1.96, 2.23, 2.38, 2.5, 2.52]}}}, "hydrogen's_vibrations_in_r²SCAN": {"moving_atoms_with_all_others_held": ["H245"], "harmonic_modes_per_cm": {"start": [720, 1161, 2754], "top": ["621i", 892, 1015], "end": [493, 623, 2104]}, "zero_point_energy_to_add_eV": {"barrier": {"H": -0.169, "D": -0.12}, "reverse_barrier": {"H": -0.081, "D": -0.058}, "reaction_energy": {"H": -0.088, "D": -0.062}}}, "rates": {"about": "Estimates as (kT/h) exp(−barrier/kT), with any zero-point term above, and with no entropy or tunnelling. They are for atoms that already lie as at that end, so the supply of a reactant isn't in them. A barrier under 0.15 eV has none, nor has a path with no top between its ends, or an end that is held or that lies over a dip. The isotope ratio is from the harmonic partition functions of the modes above. An error of 0.1 eV is a factor of 18 at 125 °C, and of 6 at 400 °C.", "forward at 125 °C": {"log10_per_second": {"HSE06": 9.2, "HISS": 9.4, "LC-ωPBE": 10.6, "r²SCAN": 10.5, "r²SCAN+rVV10": 10.4, "RPBE": 10.2}, "spread_in_decades": 1.4, "rate_over_that_with_D_for_every_moving_H": 4.3}, "forward at 400 °C": {"log10_per_second": {"HSE06": 11.0, "HISS": 11.0, "LC-ωPBE": 11.8, "r²SCAN": 11.7, "r²SCAN+rVV10": 11.6, "RPBE": 11.6}, "spread_in_decades": 0.8, "rate_over_that_with_D_for_every_moving_H": 2.4}}, "electrons_in_HSE06": {"gap of GaAs, eV": 1.25, "start": {"iao_charges": {"O243": -0.66, "H244": 0.36, "H245": 0.35, "As101": -0.29}, "hirshfeld_spins": {"As101": 0.34, "As104": 0.27, "H245": 0.05}, "localised orbitals over the valence edge of GaAs": [{"eV": 0.29, "spin": "up", "filling": 1.0, "largest_shares": {"As104": 0.27, "As101": 0.23, "H245": 0.11}}, {"eV": 1.31, "spin": "down", "filling": 0.0, "largest_shares": {"As101": 0.2, "As104": 0.19, "H245": 0.11, "Ga89": 0.03}}]}, "top": {"iao_charges": {"O243": -0.76, "H244": 0.35, "H245": 0.16, "As101": -0.24}, "hirshfeld_spins": {"As104": 0.45, "As101": 0.19}, "localised orbitals over the valence edge of GaAs": [{"eV": -0.29, "spin": "up", "filling": 1.0, "largest_shares": {"As104": 0.25, "As101": 0.15, "H245": 0.08}}, {"eV": 0.85, "spin": "down", "filling": 0.0, "largest_shares": {"As104": 0.38, "As101": 0.14, "H245": 0.09}}]}, "end": {"iao_charges": {"O243": -0.79, "H244": 0.36, "H245": -0.01, "As101": -0.14}, "hirshfeld_spins": {"As104": 0.67}}}, "ends_in_HSE06": {"start": [{"atom": "O243", "bonds_angstrom": {"H244": 0.983, "H245": 0.997, "Al134": 1.887}, "bond_angles_degrees": [109.4, 112.3, 116.7]}, {"atom": "H244", "bonds_angstrom": {"O243": 0.983}}, {"atom": "H245", "bonds_angstrom": {"O243": 0.997}}, {"atom": "As101", "bonds_angstrom": {"Ga93": 2.449, "Ga94": 2.475}, "bond_angles_degrees": [102.3]}], "end": [{"atom": "O243", "bonds_angstrom": {"H244": 0.965, "Al134": 1.808, "Al242": 1.919}, "bond_angles_degrees": [95.7, 114.0, 120.7]}, {"atom": "H244", "bonds_angstrom": {"O243": 0.965}}, {"atom": "H245", "bonds_angstrom": {"As101": 1.523}}, {"atom": "As101", "bonds_angstrom": {"H245": 1.523, "Ga93": 2.459, "Ga94": 2.461}, "bond_angles_degrees": [89.5, 95.5, 106.1]}]}, "near_atoms_in_HSE06_angstrom": {"start": {"H245": [-0.53, 0.19, 0.06], "O243": [-1.42, 0.3, 0.49], "As101": [1.4, -0.74, -0.58], "H244": [-1.87, 1.1, 0.13], "O188": [-0.53, -1.37, 2.14], "Al134": [-1.46, 0.25, 2.38], "Ga93": [-0.23, -1.68, -2.14], "O112": [-0.4, 1.75, 2.44], "Al144": [1.34, -1.45, 2.36], "Al242": [-1.66, -2.62, 1.46], "Ga94": [2.59, 0.91, -1.99], "O237": [2.32, 0.03, 2.57], "Al234": [1.34, 1.53, 2.8], "As100": [-2.24, -2.6, -0.91], "As98": [-2.33, 2.98, -0.77], "Ga90": [-3.22, 1.02, -2.16], "O183": [-3.24, 0.44, 2.3], "As97": [-4.11, -0.88, -0.7], "O186": [2.49, -2.76, 2.11], "As85": [1.09, 2.38, -3.39], "O201": [-1.49, 0.15, 4.23], "Al128": [-1.32, 3.15, 3.12], "O155": [-3.35, -2.56, 2.12], "As104": [3.64, -2.72, -0.9], "Al127": [-4.45, -0.96, 2.43], "O139": [-3.07, 3.14, 2.79]}, "top, those over 0.1 Å from the start": {"H245": [0.0, 0.0, 0.0], "O243": [-1.33, 0.16, 0.51], "As101": [1.35, -0.72, -0.68], "H244": [-1.82, 0.84, 0.05], "Al144": [1.33, -1.48, 2.48], "As104": [3.72, -2.83, -0.91]}, "end, those over 0.1 Å from the start": {"H245": [0.28, 0.56, -0.34], "O243": [-1.71, -0.51, 0.78], "As101": [1.21, -0.61, -0.65], "H244": [-2.5, -0.19, 0.33], "O188": [-0.33, -1.36, 2.36], "Ga93": [-0.35, -1.74, -2.18], "Al144": [1.43, -1.46, 2.53], "Al242": [-1.6, -2.33, 1.38], "As100": [-2.3, -2.78, -0.97], "As98": [-2.31, 2.77, -0.69], "O183": [-3.26, 0.55, 2.39], "As97": [-4.17, -1.03, -0.84], "O186": [2.57, -2.67, 2.06], "O155": [-3.31, -2.44, 2.14], "As104": [3.97, -3.16, -0.97], "Al127": [-4.43, -0.89, 2.5]}}, "run_times": ["r²SCAN relaxation in our DFT code (242 atoms): 146 s on 16 vCPUs (AMD EPYC).", "r²SCAN single point with a search for lower states in our DFT code, 5 runs (241 to 244 atoms): 100 to 247 s each on 32 vCPUs (AMD EPYC).", "sketches of the reaction's routes from a model of springs: 3 s on 2 vCPUs (AMD EPYC).", "searches for saddles and their ends with a learned potential, and not DFT (244 atoms): 50 s on one shared H100.", "r²SCAN single point in our DFT code, 6 runs (244 atoms): 137 to 229 s each on 16 vCPUs (AMD EPYC, Intel Xeon).", "r²SCAN relaxation of a reaction's end in our DFT code, 13 runs (241 to 244 atoms): 261 to 1,020 s each on 16 vCPUs (AMD EPYC).", "search of the reaction's routes with the learned potential PET-MAD (244 atoms): 784 s on 16 vCPUs (Intel Xeon).", "r²SCAN elastic band in our DFT code (244 atoms): 2,043 s on 32 vCPUs (AMD EPYC).", "HSE06 relaxation in our DFT code (242 atoms): 32 s on one H200.", "HSE06 single point with a search for lower states in our DFT code, 3 runs (242 to 244 atoms): 48 to 67 s each on one H200.", "HSE06 relaxation of a reaction's end in our DFT code, 3 runs (241 to 244 atoms): 27 to 31 s each on one H200.", "HSE06 elastic band in our DFT code (244 atoms): 279 s on one H200.", "HSE06 single point with a search for lower states in our DFT code, 2 runs (241 to 244 atoms): 54 to 61 s each on one H100.", "HISS single point with a search for lower states in our DFT code, 2 runs (241 to 244 atoms): 64 to 67 s each on one H100.", "HISS single point with a search for lower states in our DFT code, 3 runs (242 to 244 atoms): 69 to 80 s each on one H200.", "RPBE single point with a search for lower states in our DFT code, 5 runs (241 to 244 atoms): 111 to 243 s each on 32 vCPUs (AMD EPYC).", "r²SCAN+rVV10 single point with a search for lower states in our DFT code, 5 runs (241 to 244 atoms): 139 to 261 s each on 32 vCPUs (AMD EPYC).", "LC-ωPBE single point with a search for lower states in our DFT code (244 atoms): 116 s on one H100.", "LC-ωPBE single point with a search for lower states in our DFT code, 4 runs (241 to 244 atoms): 103 to 112 s each on one H200.", "r²SCAN displacements of hydrogen in our DFT code, 3 runs (244 atoms): 552 to 688 s each on 16 vCPUs (AMD EPYC)."]}